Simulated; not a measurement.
{"formula": "Sr2B2O5", "space_group": "P2_1/c", "property": "Seebeck coefficient against doping and temperature", "of": {"carriers": "holes"}, "method": {"name": "Boltzmann equation at a constant relaxation time, on r²SCAN's bands with spin–orbit coupling", "program": "The DFT code and BoltzTraP2 26.3.1", "known_error": "In our only tests with gaps over 1 eV in r²SCAN, on three oxides and TiCoSb, whose gaps reach 2.2 eV, it fell short of all 14 measured coefficients, typically by a third. Our checks add no k-points between the lines that a note describes, so a value can occasionally be off by several times what they show, above all where many bands cross near an edge, as in a supercell."}, "notes": ["Each mass is that of one parabolic band with as many holes and the same conductivity or Seebeck coefficient.", "While one sign of carrier conducts, the coefficient depends on how the relaxation time changes with energy, and not on its length. The second set of values has scattering in proportion to the density of states, which in doped crystals missed measurements by more, nearly always falling short, and sometimes had the wrong sign.", "Doping only moves the Fermi level in the static crystal's bands, which is crude at 10²¹ per cm³. Phonon drag and polarons are left out, and whether the crystal can be so doped or so heated isn't calculated.", "The remaining notes are on the crystal's structure and ground state.", "The gap in r²SCAN is typically 20 to 30% too narrow, by our tests."], "caution": "Some of these results are doubtful; see the notes after them.", "values": {"net_doping_per_cm3": [1e+18, 1e+19, 1e+20, 1e+21], "seebeck_coefficient_microvolt_per_K": {"300 K": [724, 526, 327, 121], "600 K": [762, 564, 365, 163], "900 K": [794, 595, 397, 197]}, "seebeck_coefficient_with_scattering_by_density_of_states_microvolt_per_K": {"300 K": [727, 528, 330, 124], "600 K": [754, 555, 356, 149], "900 K": [777, 579, 380, 177]}, "seebeck_coefficient_by_axis_microvolt_per_K": {"best conducting": {"300 K": [726, 527, 328, 118], "600 K": [753, 554, 355, 149], "900 K": [779, 580, 382, 180]}, "second": {"300 K": [710, 511, 315, 145], "600 K": [822, 624, 427, 239], "900 K": [860, 661, 463, 266]}, "third": {"300 K": [721, 523, 326, 171], "600 K": [851, 652, 455, 262], "900 K": [873, 675, 476, 276]}}, "conductivity_over_relaxation_time_1e18_per_ohm_m_s": {"300 K": [0.0055, 0.055, 0.54, 5.0], "600 K": [0.004, 0.04, 0.39, 3.5], "900 K": [0.0028, 0.028, 0.28, 2.5]}, "conductivity_over_relaxation_time_by_axis_1e18_per_ohm_m_s": {"best conducting": {"300 K": [0.015, 0.15, 1.5, 14], "600 K": [0.01, 0.1, 1.0, 9.0], "900 K": [0.0069, 0.069, 0.68, 6.0]}, "second": {"300 K": [0.0013, 0.013, 0.13, 1.0], "600 K": [0.0012, 0.012, 0.12, 1.2], "900 K": [0.0012, 0.012, 0.12, 1.2]}, "third": {"300 K": [0.00028, 0.0028, 0.027, 0.22], "600 K": [0.00031, 0.0031, 0.031, 0.32], "900 K": [0.00033, 0.0033, 0.033, 0.33]}}, "fermi_level_below_the_valence_band_top_eV": {"300 K": [-0.17, -0.11, -0.05, 0.03], "600 K": [-0.38, -0.26, -0.14, 0.0], "900 K": [-0.61, -0.43, -0.25, -0.06]}, "conductivity_mass_in_electron_masses": {"300 K": [5.2, 5.2, 5.2, 5.6], "600 K": [7.1, 7.1, 7.2, 8.1], "900 K": [10, 10, 10, 11]}, "seebeck_mass_in_electron_masses": {"300 K": [6.0, 6.0, 5.9, 4.6], "600 K": [4.0, 4.0, 4.0, 3.4], "900 K": [3.4, 3.4, 3.4, 3.1]}, "highest_power_factor_over_relaxation_time_1e10_W_per_m_K2_s": {"300 K": 9.0, "600 K": 9.6, "900 K": 9.8}, "doping_at_that_power_factor_per_cm3": {"300 K": 5e+20, "600 K": 7e+20, "900 K": 1e+21}, "seebeck_coefficient_at_that_power_factor_microvolt_per_K": {"300 K": 192, "600 K": 197, "900 K": 197}, "gap_of_these_bands_eV": 4.95}, "structure": {"cell": {"a": 7.768, "b": 5.337, "c": 11.877, "beta": 92.86}, "sites": [["Sr", "4e", 0.1186, 0.0459, 0.368], ["Sr", "4e", 0.376, 0.5883, 0.1604], ["B", "4e", 0.1602, 0.0451, 0.0837], ["B", "4e", 0.34, 0.5695, 0.4046], ["O", "4e", 0.0989, 0.5963, 0.6682], ["O", "4e", 0.1461, 0.2029, 0.5718], ["O", "4e", 0.2521, 0.6044, 0.5055], ["O", "4e", 0.3568, 0.1542, 0.8534], ["O", "4e", 0.3932, 0.7133, 0.8577]], "relaxed_in": "r²SCAN", "starting_structure": "a measured one from the Crystallography Open Database"}, "ground_state": {"method": "r²SCAN", "program": "dft", "energy_above_hull_meV_per_atom": 3, "magnetic_order": "none"}, "notes_on_the_results": {"notes": ["The holes are so heavy that they may hop rather than move in bands, which the calculation assumes.", "The bands have a gap of 4.95 eV, against a gap of 4.95 eV without spin–orbit coupling.", "Within 0.3 eV of their top, the valence bands have maxima at Γ (one valley), at the zone-boundary point k = (0.5, 0, −0.5) (one valley, 0.02 eV lower), at a point near k = (0, 0.14, 0) (2 valleys, 0.18 eV lower), at the zone-boundary point k = (0.5, 0, 0) (one valley, 0.25 eV lower) and further off at other points. Here k is in the reciprocal axes of the conventional cell. Valleys with a barrier of under 15 meV between them count as one. Where two bands cross, the interpolation can make the crossing look like a valley.", "The sums count the calculated bands' states within 1.2 eV of the band edges, with BoltzTraP2's limit on the Fermi function's argument (fd._FD_XMAX) set to 60. For the second set, our script finds the mean squared velocity at each energy in bins of 0.005 meV, on up to eight randomly shifted k-meshes.", "BoltzTraP2 interpolated the bands from 595 k-points that symmetry leaves distinct, and misses further points near the edges by about 1 meV. The crystal's lattice planes lie up to 11.9 Å apart, so each k-point near a band edge was put on a line of 16 across the zone, at right angles to those planes. As a check, the sums were repeated with lines of half as many, and with a Fourier series that is smoother from one line to the next, each time with other random shifts. That changes the given tables of Seebeck coefficients and conductivities by 5% or less, with a coefficient's size taken as at least 86 μV/K and at most 500.", "The values without an axis are for grains of all orientations side by side. In so low a symmetry the axes are the conductivity's principal ones, which are found anew at each doping and temperature. It can conduct under 5% as well along the third as it does at best, so the coefficient there is of little use.", "The highest power factor is sought among the dopings of 10¹⁷ to 10²¹ per cm³ that give the coefficient the carriers' own sign, and leave the Fermi level within 0.5 eV of the gap. At 900 K it is still rising at one of those limits.", "The remaining notes are on the crystal's structure and ground state.", "Learned potentials relaxed some other structures of this formula and put them higher, and DFT didn't calculate them, so one may still be lower."]}, "run_times": {"this_property": ["r²SCAN+SOC single point with band energies, 3 runs (36 atoms, 24 k-points): from 47 s (bands at 28 k-points) to 77 s (bands at 82 k-points) on 16 vCPUs (AMD EPYC), summing to 3.1 min.", "r²SCAN+SOC single point with band energies, 3 runs (36 atoms, 24 k-points, bands at 159 k-points): 2.8 to 8.2 min each on 16 vCPUs (Intel Xeon), summing to 16 min.", "BoltzTraP2, band interpolation and Boltzmann transport, 3 runs (36 atoms, 23 bands): from 34 s to 43 s (both of those: 595 irreducible k-points) on 4 vCPUs (AMD EPYC), summing to 1.9 min.", "BoltzTraP2, band interpolation and search for valleys (36 atoms, 23 bands, 124 irreducible k-points): 3 s on 4 vCPUs (AMD EPYC).", "Together these used 5.4 vCPU-hours."]}}